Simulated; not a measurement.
{"formula": "FeCo7Ir2", "space_group": "P-1", "property": "orbital make-up of the electronic states", "method": {"name": "r²SCAN, with Löwdin's projections of the states", "program": "our DFT code", "known_error": "In our tests on 61 crystals, our DFT code and VASP agreed within 0.05 eV on a centre and 1 point on a share nine times in ten, but another choice of orbitals often changes a share by 10 to 60% of itself, and typically moves a centre by 0.1 eV, or by 0.3 for an early metal's d and 0.7 for a metal's p."}, "notes": ["Our DFT code projects the states on free atoms' orbitals, made orthogonal by Löwdin's method, and our own script averages over energy, so counts and shares are approximate.", "A shell's centre is the mean energy of the middle 80% of its filled states, over all its element's atoms, and its marks are the means around their 10% and 90% points. Its count includes its share of the bonds, so a formally empty shell has one too.", "Energies are from the Fermi level, and states are counted down to −12 eV. A shell may have gaps between its marks, so its centre is a mean and needn't be a level. Weight in a distant band can pull a mark far out, and the centre too.", "Densities of states are of both spins, and are converged to about 5%, except beside narrow peaks and in dips. Those at the Fermi level are averaged over about 0.1 eV, so beside a steep edge they take in its tail.", "The rest of the states lies in shells that aren't named, such as most elements' outer s, or in no orbital, as between the atoms. Most metals' empty p shells aren't projected on, so their neighbours' counts and shares take in part of that weight.", "These states are calculated without spin–orbit coupling, which would split Ir 5d.", "The remaining notes are on the crystal's structure and ground state.", "r²SCAN puts the magnetic metals Cr, Fe and Co too low in energy beside many of their compounds, so one that has been made can seem unstable, most of all where that element is among its competing phases.", "r²SCAN can give a metal moments that are too large, or that the real one lacks, and can choose the wrong order."], "values": {"filled_shells": {"Fe 3d": {"electrons_per_atom": 6.6, "centre_eV": -3.16, "lower_mark_eV": -5.3, "upper_mark_eV": -1.0}, "Co 3d": {"electrons_per_atom": 7.7, "centre_eV": -2.88, "lower_mark_eV": -5.1, "upper_mark_eV": -0.9}, "Ir 5d": {"electrons_per_atom": 8.1, "centre_eV": -3.72, "lower_mark_eV": -6.0, "upper_mark_eV": -1.0}}, "states_at_the_fermi_level_per_eV_per_atom": 0.66, "mean_states_per_eV_per_atom_in_ranges_from_the_fermi_level": {"−1.5 to 0 eV": 1.11, "−0.3 to 0 eV": 0.7, "0 to 0.3 eV": 0.77, "0 to 1.5 eV": 1.05}, "shares_at_the_fermi_level_percent": {"Co 3d": 68, "Ir 5d": 15, "Fe 3d": 7, "the rest": 11}, "states_at_the_fermi_level_per_eV_per_atom_of_its_element": {"Fe 3d": 0.44, "Co 3d": 0.64, "Ir 5d": 0.48}}, "structure": {"cell": {"a": 4.43, "b": 4.429, "c": 6.787, "alpha": 70.94, "beta": 71.06, "gamma": 80.34}, "sites": [["Fe", "1a", 0, 0, 0], ["Co", "1h", 0.5, 0.5, 0.5], ["Co", "2i", 0.2086, 0.9974, 0.5988], ["Co", "2i", 0.3053, 0.4989, 0.8982], ["Co", "2i", 0.405, 0.9999, 0.2004], ["Ir", "2i", 0.102, 0.4967, 0.2957]], "relaxed_in": "r²SCAN", "starting_structure": "a calculated one from the Alexandria database"}, "ground_state": {"method": "r²SCAN", "program": "our DFT code", "energy_above_hull_meV_per_atom": 52, "magnetic_order": "ferromagnetic"}, "notes_on_the_results": {"notes": ["Within 1.5 eV of the Fermi level the density of states, per eV and atom and averaged over about 0.1 eV, is highest (1.58) at −1.20 eV. Within 1.5 eV of the Fermi level it is lowest (0.66) at the Fermi level."]}, "run_times": {"this_property": ["Our DFT code, r²SCAN single point with density of states (10 atoms, 486 k-points, 2,816-point k-mesh for the density of states, spin-polarised): 3.1 min on 16 vCPUs (AMD EPYC)."]}}